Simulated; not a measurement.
{"formula": "LaCoSeO6", "space_group": "P312", "property": "large polarons", "method": {"name": "r²SCAN+U (U = 2.3 eV on Co), by Fröhlich's model and Feynman's solution of it, from the band masses, the Born charges and the vibrations at Γ", "program": "dft", "known_error": "In our tests on six simple semiconductors and halides, the electrons' coupling lay within 20% of the value that follows from measurements in five (listed by Devreese, arXiv:cond-mat/0004497) and was half of it in CuCl (whose measured phonon we took from memory), and holes, edges of d or f bands and compounds of Pb, Bi or Po weren't tested."}, "notes": ["Spin–orbit coupling is left out. Where an edge is made of the levels of Se, other than s levels, it can change that carrier's mass severalfold, and the other values change with the mass.", "Masses are in electron masses, at the polar phonons' energy from each band edge, and α is the Fröhlich coupling. The model leaves out short-range forces, which can trap a carrier whatever its α.", "Here k is in the reciprocal vectors of the cell that is given.", "The remaining notes are on the crystal's structure and ground state.", "In a compound of low-spin Fe, Co or Ni without moments, the gap in r²SCAN+U can be too wide as well as too narrow."], "caution": "Some of these results are doubtful; see the notes after them.", "structure": {"cell": {"a": 4.898, "c": 5.225}, "sites": [["La", "1a", 0, 0, 0], ["Co", "1d", "1/3", "2/3", 0.5], ["Se", "1f", "2/3", "1/3", 0.5], ["O", "6l", 0.383, 0.0144, 0.6968]], "relaxed_in": "r²SCAN+U (U = 2.3 eV on Co)", "starting_structure": "a guess, made by putting other elements into another crystal's structure, and relaxing or resizing it with learned potentials"}, "values": {"electron_frohlich_coupling": 3.15, "electron_polaron_binding_meV": 174, "electron_polaron_mass_m_e": 3.2, "hole_frohlich_coupling": 4.66, "hole_polaron_binding_meV": 263, "hole_polaron_mass_m_e": 12, "mean_longitudinal_polar_phonon_meV": 53}, "ground_state": {"method": "r²SCAN+U", "program": "dft", "energy_above_hull_meV_per_atom": 38, "magnetic_order": "none"}, "notes_on_the_results": {"notes": ["ε∞ is 4.49 and ε₀ is 14.5, and 1/ε∞ − 1/ε₀, as a mean over directions, is 0.154. The longitudinal polar modes that screen most lie between 20 and 90 meV. One mean stands for them only roughly.", "Electrons, at a point near k = (0.33, 0.33, 0.11): the conductivity mass is 1.6, and α uses ⟨√m⟩² = 1.5. Summed over the polar modes, α is 3.15, and with a mean phonon of 53 meV the length √(ħ/2mω) is 7.0 Å. The polaron is bound by 174 meV, and its mass is 3.2.", "Holes, at a point near k = (0.33, 0.33, 0.04): the conductivity mass is 3.8, and α uses ⟨√m⟩² = 3.2. Summed over the polar modes, α is 4.66, and with a mean phonon of 53 meV the length √(ħ/2mω) is 4.7 Å. The polaron is bound by 263 meV, and its mass is 12. So heavy a carrier, with so short a length, may really be a small polaron, which this model doesn't describe.", "Each band within 0.12 eV of an edge is calculated out to 0.4 Å⁻¹ from it, and interpolated smoothly between the calculated directions. The conductivity mass is from the carriers' mean squared speed in those bands, by Boltzmann's weights. Their kT is set to two fifths of the phonons' energy, so that a parabolic band's current would be carried at that energy.", "For the coupling and the range of masses, a band is taken as a parabola in each direction, which understates α and the polaron's mass where it flattens further out. Where it doesn't reach the phonons' energy, the parabola is fitted where it comes nearest to that, and is rough. In the coupling, a split-off band counts by its Boltzmann factor at 300 K, or is left out if it's over 0.04 eV away and flat in some direction. A polaron's mass is the conductivity mass times the factor that Feynman's whole solution gives for the ellipsoid that best fits its band."]}, "run_times": {"this_property": ["r²SCAN+U DFPT Γ-point phonons, permittivity and Born charges with their ground state (9 atoms, 150 k-points, further k-points of its own for the field's response): 19 s on 16 vCPUs (AMD EPYC).", "r²SCAN+U single point with band energies, 4 runs (9 atoms, 448 k-points): from 14 s (bands at 1 k-point) to 23 s (bands at 71 k-points) on 4 vCPUs (AMD EPYC), summing to 71 s.", "Together these used 9.8 vCPU-minutes."]}}